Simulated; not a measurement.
{"formula": "RbCuZrTeSe2", "space_group": "Cmcm", "property": "spin–orbit splittings at the band edges", "method": {"name": "r²SCAN with spin–orbit coupling", "program": "dft", "known_error": "In our tests on 11 semiconductors with no atom heavier than tellurium, r²SCAN's split-off energies were typically 5% under the measured ones (in Carrier and Wei, arXiv:cond-mat/0403409), while its gaps are usually too narrow, and its spin splittings have had only one test against measurement (Sakano et al., arXiv:1205.3005)."}, "notes": ["The bands, and so the gap, were made self-consistent with spin–orbit coupling, with no atom moved.", "The remaining notes are on the crystal's structure and ground state.", "r²SCAN+rVV10 puts Cu's and Ag's filled d levels too high, so such a compound's gap is typically 0.6 to 1.1 eV too narrow, and can close."], "structure": {"cell": {"a": 3.953, "b": 15.818, "c": 10.577}, "sites": [["Rb", "4c", 0, 0.2334, 0.25], ["Cu", "4c", 0, 0.5272, 0.25], ["Zr", "4a", 0, 0, 0], ["Te", "4c", 0, 0.9216, 0.25], ["Se", "8f", 0, 0.3889, 0.5602]], "relaxed_in": "r²SCAN+rVV10", "starting_structure": "a calculated one from the Open Quantum Materials Database"}, "values": {"r²SCAN_gap_without_the_coupling_eV": 0.07, "r²SCAN_gap_with_the_coupling_eV": 0.0}, "ground_state": {"method": "r²SCAN+rVV10", "program": "dft", "energy_above_hull_meV_per_atom": 18, "magnetic_order": "none"}, "notes_on_the_results": {"notes": ["With the coupling any gap is under 0.05 eV in this functional, so there are no band edges to tell of.", "HSE06 with the coupling keeps a gap, of 0.34 eV.", "The remaining notes are on the crystal's structure and ground state.", "Spin–orbit coupling takes the ground state's density of states at the Fermi level from 0.00 to 0.04 per eV per atom."]}, "run_times": {"this_property": ["r²SCAN single point (12 atoms, 48 k-points): 20 s on 4 vCPUs (Intel Xeon).", "r²SCAN single point (12 atoms, 375 k-points): 24 s on 16 vCPUs (Intel Xeon).", "r²SCAN single point with band energies (12 atoms, 144 k-points, bands at 160 k-points): 34 s on 16 vCPUs (Intel Xeon).", "r²SCAN single point with band energies (12 atoms, 144 k-points, bands at 4 k-points): 32 s on 4 vCPUs (Intel Xeon).", "r²SCAN+SOC single point with band energies (12 atoms, 120 k-points, with a search for the band edges over many further k-points): 46 s on 16 vCPUs (Intel Xeon).", "Together these used 31 vCPU-minutes."]}}